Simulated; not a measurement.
{"formula": "Rb2AgCl3", "space_group": "Pnma", "property": "effective masses", "method": {"name": "r²SCAN+rVV10 without spin–orbit coupling or phonons, as the bare bands' conductivity masses, averaged over each edge's carriers at 300 K", "program": "The DFT code and BoltzTraP2 26.3.1", "known_error": "We have no test on bands as narrow as its holes', whose masses depend strongly on the functional, and whose real carriers often hop as small polarons, while in our tests the electrons' masses of 12 semiconductors were 8% off HSE06's."}, "notes": ["A carrier's mass is the harmonic mean over directions.", "The distance to the next band is the least at one k-point, among the states within 0.1 eV of the edge.", "Values are capped at 50 mₑ. A heavier mass is only rough, and the interpolation's noise can make it far too light.", "The remaining notes are on the crystal's structure and ground state.", "r²SCAN+rVV10 puts Cu's and Ag's filled d levels too high, so such a compound's gap is typically 1 to 2 eV too narrow, and can close."], "structure": {"cell": {"a": 9.065, "b": 4.446, "c": 17.639}, "sites": [["Rb", "4c", 0.0723, 0.25, 0.2122], ["Rb", "4c", 0.2434, 0.25, 0.9584], ["Ag", "4c", 0.1231, 0.25, 0.6328], ["Cl", "4c", 0.0057, 0.25, 0.4023], ["Cl", "4c", 0.1925, 0.25, 0.7752], ["Cl", "4c", 0.3831, 0.25, 0.5732]], "relaxed_in": "r²SCAN+rVV10", "starting_structure": "a measured one from the Crystallography Open Database"}, "values": {"electron_mass_mₑ": 0.45, "electron_masses_by_direction_mₑ": {"along b": 0.38, "along a": 0.49, "along c": 0.51}, "electron_density_of_states_mass_mₑ": 0.45, "effective_density_of_conduction_states_at_300_K_per_cm3": 7.5e+18, "conduction_bottom_at": "Γ", "distance_to_the_next_conduction_band_eV": 0.33, "hole_mass_mₑ": 6.8, "hole_masses_by_direction_mₑ": {"along b": 2.4, "along c": "over 50", "along a": "over 50"}, "hole_density_of_states_mass_mₑ": 10, "effective_density_of_valence_states_at_300_K_per_cm3": 8.2e+20, "valence_top_at": "Γ", "distance_to_the_next_valence_band_eV": 0.0}, "ground_state": {"method": "r²SCAN+rVV10", "program": "dft", "energy_above_hull_meV_per_atom": 0, "magnetic_order": "none"}, "notes_on_the_results": {"notes": ["Holes, whose edge lies at Γ: 2.39 mₑ along b, 88 along c and 92 along a, with a harmonic mean of 6.81. Their density-of-states mass, with all bands and valleys, is 10.3 mₑ. At the edge's own wavevector, the next band lies 0.01 eV lower. Among the states within 0.1 eV of the edge, that vertical distance falls to zero."]}, "run_times": {"this_property": ["r²SCAN+rVV10 single point with band energies, 6 runs (24 atoms, 12 k-points): from 13 s (bands at 24 k-points) to 51 s (bands at 320 k-points) on 16 vCPUs (AMD EPYC), summing to 3.0 min.", "BoltzTraP2, band interpolation and Boltzmann transport (24 atoms, 14 bands, 215 irreducible k-points): 8 s on 4 vCPUs (Intel Xeon).", "Together these used 49 vCPU-minutes."]}}